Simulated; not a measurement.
{"formula": "C5H10N3O4P", "space_group": "P-1", "property": "band gap", "method": {"name": "HSE06, without phonons or spin–orbit coupling, but for the values that name the coupling", "program": "dft", "known_error": "In our tests on crystals of molecules or rare-gas atoms, HSE06's gap was 2 to 4.6 eV narrower than our G₀W₀'s and 3.8 narrower than one measured band gap, though 0.3 above one edge of absorption."}, "notes": ["HSE06's band edges were sought on its k-mesh, at points where the ground state's bands lie at or near their edges, and where its own levels pointed to a narrower gap. So a place that symmetry doesn't fix is usually taken from those bands, and is only rough.", "Coordinates of k are in the reciprocal axes of the conventional cell."], "structure": {"cell": {"a": 6.09, "b": 7.199, "c": 9.87, "alpha": 99.25, "beta": 99.41, "gamma": 103.06}, "sites": [["C", "2i", 0.0179, 0.4412, 0.1986], ["C", "2i", 0.1425, 0.7746, 0.0109], ["C", "2i", 0.1983, 0.5291, 0.7865], ["C", "2i", 0.2294, 0.5407, 0.3079], ["C", "2i", 0.3841, 0.6311, 0.8897], ["H", "2i", 0.0344, 0.0895, 0.8633], ["H", "2i", 0.0738, 0.1665, 0.4706], ["H", "2i", 0.1889, 0.6185, 0.4005], ["H", "2i", 0.218, 0.4326, 0.6959], ["H", "2i", 0.2652, 0.9764, 0.1949], ["H", "2i", 0.3192, 0.4333, 0.3377], ["H", "2i", 0.3488, 0.6435, 0.2664], ["H", "2i", 0.4989, 0.8303, 0.0806], ["H", "2i", 0.4375, 0.1226, 0.4382], ["H", "2i", 0.4389, 0.3738, 0.11], ["P", "2i", 0.2794, 0.9737, 0.6476], ["O", "2i", 0.0601, 0.7985, 0.5845], ["O", "2i", 0.2921, 0.1206, 0.5522], ["O", "2i", 0.2845, 0.0542, 0.7989], ["O", "2i", 0.4907, 0.8803, 0.6477], ["N", "2i", 0.0448, 0.3237, 0.0874], ["N", "2i", 0.1241, 0.8968, 0.1214], ["N", "2i", 0.3553, 0.7522, 1.0004]], "relaxed_in": "r²SCAN+rVV10", "starting_structure": "a measured one from the Crystallography Open Database"}, "values": {"band_gap_eV": 4.24, "gap_type": "indirect", "valence_top_at": "zone-boundary point k = (−0.5, 0.5, 0.5)", "conduction_bottom_at": "near k = (0.11, 0, −0.48)", "least_direct_gap_eV": 4.32, "least_direct_gap_at": "near k = (−0.09, 0.38, 0.34)", "band_gap_with_spin_orbit_eV": 4.24}, "ground_state": {"method": "r²SCAN+rVV10", "program": "dft", "energy_above_hull_meV_per_atom": 126, "band_gap_eV": 3.37, "magnetic_order": "none"}, "notes_on_the_results": {"notes": ["Spin–orbit coupling doesn't change the gap in r²SCAN on this structure, and so is taken not to change HSE06's.", "The remaining notes are on the crystal's structure and ground state.", "Its volume ends 6% smaller than in the measured structure from which it began. The calculation leaves out thermal and zero-point expansion.", "Another structure of this formula, in space group P-1 too, made of separate C₅H₈N₃ and H₂PO₄ groups whose atoms are bonded differently, lies 17 meV per atom below the crystal."]}, "run_times": {"this_property": ["HSE06 single point with band energies (46 atoms, 18 k-points, bands at 9 k-points): 27 s on 16 vCPUs (AMD EPYC).", "r²SCAN single point, 2 runs (46 atoms): 6 s (24 k-points) and 19 s (112 k-points) on 16 vCPUs.", "r²SCAN single point with band energies, 3 runs (46 atoms, 24 k-points): from 10 s (bands at 30 k-points) to 25 s (bands at 118 k-points) on 16 vCPUs (AMD EPYC), summing to 47 s.", "r²SCAN+SOC single point with band energies (46 atoms, 24 k-points, with a search for the band edges over many further k-points): 18 s on 16 vCPUs (AMD EPYC).", "Together these used 31 vCPU-minutes.", "Of these, the runs added for a study of the band edges with spin–orbit coupling (methods run: r²SCAN, r²SCAN+SOC) used 24 vCPU-minutes.", "A calculation may also rest on runs that weren't added for it."]}}